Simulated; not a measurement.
{"formula": "Rb3Sc3PaS8", "space_group": "R-3m", "property": "magnetic ordering temperature, exchange couplings and magnons", "method": {"name": "r²SCAN+rVV10 fit to collinear orders' energies, with a classical Monte Carlo", "program": "The DFT code and UppASD 6.0.2", "known_error": "Our tests had too few crystals with such spins to give its error."}, "notes": ["These values belong to the calculated collinear order, which may well not be the real one, and another order would have others.", "The couplings are from the energies of collinear orders, with the relaxed crystal held. 6 runs were made, in cells of up to 30 atoms. The k-meshes have 24 to 32 points.", "The Curie–Weiss temperature is much rougher than an ordering temperature, and can have the wrong sign where couplings compete.", "With the same couplings, quantum spins S would have mean-field and Curie–Weiss temperatures (S + 1)/S times as large as these classical ones.", "The remaining notes are on the crystal's structure and ground state.", "Few compounds of Pa have been made, so a missing competing phase is likelier than usual.", "A partly filled 5f shell has several states in r²SCAN, and a calculation can end in one that is up to 0.1 eV per atom above the lowest, with another gap and another ranking of the magnetic orders.", "r²SCAN puts the filled 5f levels of protactinium too high and the empty ones too low, so the real gap may be much wider than r²SCAN's.", "With spin–orbit coupling a gap in r²SCAN+rVV10 is usually too narrow, so it needn't be nearer the real one than the gap without.", "r²SCAN+rVV10 can choose the wrong magnetic order, or give one to a crystal that really has none."], "caution": "Some of these results are doubtful; see the notes after them.", "values": {"curie_temperature_K": null}, "structure": {"cell": {"a": 7.701, "c": 22.998}, "sites": [["Rb", "9d", 0.5, 0, 0.5], ["Sc", "9e", 0.5, 0, 0], ["Pa", "3a", 0, 0, 0], ["S", "6c", 0, 0, 0.2728], ["S", "18h", 0.1603, 0.8397, 0.6042]], "relaxed_in": "r²SCAN+rVV10", "starting_structure": "a calculated one from the Alexandria database"}, "ground_state": {"method": "r²SCAN+rVV10", "program": "dft", "energy_above_hull_meV_per_atom": 13, "magnetic_order": "ferromagnetic", "kind_of_order_is_decided_in_this_method": false}, "notes_on_the_results": {"notes": ["Because of the f moments of Pa, none of the figures below is given as a value.", "They are fitted to E = −Σ J e·e over pairs of unit vectors, so a positive J favours parallel spins. There are 2 couplings, out to 8.9 Å, which take in those of longer bonds. The fit misses the energies by 0.01 meV per spin, where those energies span 0.26 meV per spin. The spins are Pa 1.0 μB, by the orders' net moments. Spin–orbit coupling is left out, and the functional describes the f moments of Pa badly, so what follows may be far from the truth. One of the orders lies 0.25 meV per spin below the calculated order.", "The chief couplings in meV, each with the first atom's number of such neighbours: Pa–Pa −0.06 (6 at 7.70 Å), −0.01 (6 at 8.86 Å).", "All of one atom's couplings add up to: Pa −0.39 meV.", "Cooled in UppASD, the model ends in a spiral or canted state, 0.28 meV per spin below this order. In that state the Pa–Pa pairs at 7.70 Å that are parallel in this order have a mean cosine of −0.49, and the Pa–Pa pairs at 8.86 Å that are parallel in this order have a mean cosine of −0.06.", "In a classical Monte Carlo (UppASD) the cooled state orders at 0.21 K, against 0.65 K in mean field. That state isn't the collinear order that was calculated. In one direction the order has next to no stiffness, so the Monte Carlo's figure depends much on the shape of the sample that was simulated, and isn't given as a value. The Curie–Weiss temperature is −1.5 K for these classical spins.", "The remaining notes are on the crystal's structure and ground state.", "The ground state's moments on protactinium are the spins alone, without the orbital moments that spin–orbit coupling brings. The real moments on protactinium, and their order, may be quite different, or they may vanish.", "The magnetic order is undecided, since the lowest states are too close to rank with confidence. The spins lie 7.7 Å or more apart and hardly couple, so they would be paramagnetic at all but the lowest temperatures."]}, "run_times": {"this_property": ["r²SCAN+rVV10 single point, 6 runs (30 atoms, spin-polarised): from 11 s to 40 s (both of those: 24 k-points) on 16 vCPUs, summing to 2.3 min.", "UppASD, classical Heisenberg Monte Carlo temperature scan with the model's ground state (1 spin and 6 couplings per cell, supercells of some thousands of spins): 48 s on 16 vCPUs (Intel Xeon).", "Together these used 50 vCPU-minutes."]}}